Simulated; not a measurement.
{"formula": "CdZn2S3", "space_group": "Cc", "property": "point defect", "of": {"defect": "S on Cd's site"}, "method": {"name": "DD-RSH-CAM supercell at one k-point, with the atoms held where r²SCAN left them after a search in PBEsol, and corrected for its size", "program": "VASP 6.6.1, with our DFT code for the band gap and the permittivities, and pydefect 0.10.1 for the correction", "known_error": "This sort of defect wasn't checked systematically, but donors' levels deeper than 0.1 eV were 0.4 eV from measured ones on average, and anion vacancies' 0.2 eV."}, "notes": ["Charges from +4 to −2 were calculated, in a supercell of 48 atoms whose images lie 10.3 Å apart. There, at one mean-value k-point, away from Γ, VASP relaxed 27 defect structures with PBEsol, and then, with r²SCAN, the best at each charge that the defect held. A relaxation stops, often at its first step in the second functional, once it is predicted to gain under 4 meV more in the first or 8 meV in the second, and that gain is counted. One that runs out of steps may have up to 50 meV left. The size correction (after Kumagai and Oba) uses a static permittivity of 8.8 to 8.9 by axis.", "Only the nearest neighbours are listed, so longer bonds may be left out.", "The remaining notes are on the crystal's structure and ground state.", "The gap in r²SCAN is typically 20 to 30% too narrow, by our tests."], "caution": "Some of these results are doubtful; see the notes after them.", "structure": {"cell": {"a": 6.787, "b": 11.804, "c": 6.76, "beta": 109.08}, "sites": [["Cd", "4a", 0, 0.0869, 0], ["Zn", "4a", 0.0004, 0.417, 0.0028], ["Zn", "4a", 0.0017, 0.2547, 0.5038], ["S", "4a", 0.1053, 0.4185, 0.3696], ["S", "4a", 0.1357, 0.2625, 0.8717], ["S", "4a", 0.1386, 0.0947, 0.3946]], "relaxed_in": "r²SCAN", "starting_structure": "a calculated one from the Alexandria database"}, "values": {"host_band_gap_eV": 3.47, "stable_charges": [2, 1, 0, -1, -2], "transition_levels": [{"charges": "+2/+1", "above_valence_band_eV": 0.34, "below_conduction_band_eV": 3.13}, {"charges": "+1/0", "above_valence_band_eV": 1.1, "below_conduction_band_eV": 2.37}, {"charges": "0/-1", "above_valence_band_eV": 2.35, "below_conduction_band_eV": 1.11}, {"charges": "-1/-2", "above_valence_band_eV": 2.56, "below_conduction_band_eV": 0.91}]}, "ground_state": {"method": "r²SCAN", "program": "our DFT code", "energy_above_hull_meV_per_atom": 10, "magnetic_order": "none"}, "notes_on_the_results": {"notes": ["VASP then ran DD-RSH-CAM on five of the defect's structures and on the perfect cell, with the atoms held. Those are the states that were stable in r²SCAN or might become so, and the hybrid hasn't tested any other charge. The valence-band top is the perfect cell's highest level, moved by r²SCAN's step from its k-point to the true top, and the gap of 3.5 eV is DD-RSH-CAM's by our DFT code. DD-RSH-CAM's share of exact exchange falls from 100% at short range to 18% at long range, which is the inverse of the crystal's electronic permittivity, and is half way between at 0.4 Å.", "As the Fermi level rises through the gap, the defect's charge goes from +2 to +1, then 0, then −1, then −2. (+2/+1) lies 0.34 eV above the valence-band top and 3.13 eV below the conduction-band bottom. (+1/0) lies 1.10 eV above the valence-band top and 2.37 eV below the conduction-band bottom. (0/−1) lies 2.35 eV above the valence-band top and 1.11 eV below the conduction-band bottom. (−1/−2) lies 2.56 eV above the valence-band top and 0.91 eV below the conduction-band bottom.", "Counting from the valence-band top, the study from r²SCAN's energies, in HSE06's gap of 2.8 eV, has (+2/+1) at 0.10 eV; (+1/0) at 0.79 eV; (0/−1) at 1.84 eV; (−1/−2) at 2.09 eV. That puts (+2/+1) 2.72 eV, (+1/0) 2.03 eV, (0/−1) 0.97 eV and (−1/−2) 0.73 eV below HSE06's conduction-band bottom.", "At a charge of +2, it has 3 S at 2.07 to 2.72 Å, where Cd had 4 S at 2.53 Å (of which 1 S is now 2.73 Å away). At a charge of +1, with one unpaired electron and 70% of the atoms' spin on two S, it has 2 S at 2.10 Å, where Cd had 4 S at 2.53 Å (of which 2 S are now 2.93 to 2.99 Å away), and lies 0.5 Å off the site. At a charge of 0, it has 3 S at 2.16 to 2.69 Å, where Cd had 4 S at 2.53 Å (of which 1 S is now 3.30 Å away), and lies 0.8 Å off the site. At a charge of −1, with one unpaired electron and 63% of the atoms' spin on one S, it has 1 S at 2.08 Å, where Cd had 4 S at 2.53 Å (of which 3 S are now 2.84 to 3.31 Å away), and lies 1.0 Å off the site. At a charge of −2, it has 1 S at 2.07 Å and 1 Zn at 2.28 Å, where Cd had 4 S at 2.53 Å (of which 3 S are now 3.11 to 3.65 Å away), and lies 1.7 Å off the site, and one S atom has moved 0.9 Å away from the defect's site.", "The charge −1 is stable by only 0.10 eV, which is within this method's error, so it may not be stable at all."]}, "run_times": {"this_property": ["Our DFT code, r²SCAN DFPT permittivity and Born charges with their ground state (12 atoms, 4×4×4 k-mesh, further k-points of its own for the field's response): 38 s on 16 vCPUs (AMD EPYC).", "Our DFT code, RPA@r²SCAN dielectric matrix at one q-point with its ground state (12 atoms, 3 k-points, 1,068 empty bands, 150 eV screening cutoff): 36 s on 16 vCPUs (AMD EPYC).", "Our DFT code, DD-RSH-CAM single point (12 atoms, 36 k-points): 40 s on 16 vCPUs (AMD EPYC).", "Our DFT code, r²SCAN single point (12 atoms, 36 k-points): 7 s on 4 vCPUs (AMD EPYC 9R45).", "Our DFT code, HSE06 single point (12 atoms, 36 k-points): 59 s on 16 vCPUs (AMD EPYC).", "Our DFT code, r²SCAN single point with band energies (12 atoms, 80 k-points, bands at 4 k-points): 21 s on 4 vCPUs (AMD EPYC).", "Our DFT code, r²SCAN DFPT Γ-point phonons, permittivity and Born charges with their ground state (12 atoms, 4×4×4 k-mesh, further k-points of its own for the field's response): 87 s on 16 vCPUs (AMD EPYC).", "pydefect, finite-size charge corrections, 29 runs: 2 to 3 s each on 4 vCPUs, summing to 67 s.", "Its runs, timed or not, include those on the perfect crystal, and the semilocal search for the defect's structures."]}}